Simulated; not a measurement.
{"layers_of": "CH3C", "formula": "C2H3", "series": "Only the coverage changes.", "face": "θ-CuAl₂(001)", "about": "Part of a network of reactions for the thermal atomic layer deposition of CuAl2 on itself. The slab was cut from the crystal at rev-vdW-DF2's lattice (a = 6.044, c = 4.870 Å), and is 7.1 Å thick, with its lowest 55% of atoms held and Al outermost. In rev-vdW-DF2 it had the lowest surface energy of 29 endings of 9 low-index faces that aren't polar, each in its smallest cell, at chemical potentials midway between those of the film's equilibria with its two neighbouring solids. In rev-vdW-DF2's tests of this slab with Cl, CO and an adatom, a finer k-mesh than the energies' moved an energy of adsorption by up to 0.07 eV (5.8%), a wider cell (where the site was the same) by 0.02 eV (1.8%), and more held layers by 0.10 eV (8.0%), where the percentages are of those energies' mean size. The film is taken to be this form of the crystal, though it may grow in another, or be amorphous.", "method": "Plane-wave PAW DFT in our DFT code. rev-vdW-DF2 made the structures and vibrations, from starts that learned potentials proposed, and r²SCAN+rVV10, optB88-vdW and RPBE are single points on those structures. optB88-vdW is close kin to rev-vdW-DF2, so their agreement shows little. RPBE has no dispersion, so it binds large fragments too weakly, to the slab and to each other. A star marks what is adsorbed. Energies are electronic, with no zero-point energy unless they say so. PET-MAD ran with D3 dispersion. The slab is Al64Cu24, with its lowest 48 atoms held, in a cell of 1.46 nm² by 25 Å, with a dipole correction. Its k-mesh is 3×3 for structures and 3×3 for energies, which are extrapolated from a Gaussian smearing of 0.2 eV. Each energy had a search for lower electronic states. rev-vdW-DF2's also tested for a magnet, and the other methods have spin only where it found one. Each layer is the lowest that was found with every copy whole and touching the slab, and with no atom of the slab over about 1.8 Å from its site. It has to repeat with the cell, so an order that doesn't fit is missed. Copies may not come within bonding distance, of about 1.25 single bonds, except by metal, Si or B atoms, or as bare P. Nothing here tests a layer against breaking up, or against a compound of the film.", "known_errors": ["Against 9 binding energies of H, O and small molecules on Ru, Rh and Ir, derived from measurements, the mean absolute error was 0.33 eV (29% of the mean size) in rev-vdW-DF2, 0.49 (43%) in r²SCAN+rVV10, 0.33 (29%) in optB88-vdW and 0.29 (25%) in RPBE. In rev-vdW-DF2, all of them were too strong. RPBE's error is mostly that of NH₃ and two alkanes, which it binds too weakly or not at all. In rev-vdW-DF2, 7 differences between them of over 0.2 eV (0.61 on average) were 25% off, and 100% had the right sign. So rev-vdW-DF2 missed our pass mark (0.2 eV and 25%, with differences under 50% off and 85% right in sign). Trends between faces are barely tested. No measured case had a halogen, a precursor or a large ligand, or was on Mo or a compound.", "Against the 7 densest layers seen in vacuum on Ru and Rh, the mean absolute error was 0.10 of a layer (17% of the mean size) in rev-vdW-DF2, 0.14 (23%) in r²SCAN+rVV10, 0.10 (17%) in optB88-vdW and 0.08 (14%) in RPBE. Ours end where one more molecule binds by under 30 kT, partly at assumed temperatures, and Cl's and Br's were 56% and 31% too dense in rev-vdW-DF2, though slow sticking may limit the measured ones. Against 2 measured falls of binding with coverage on Ru, the mean absolute error was 0.18 eV (41% of the mean size) in rev-vdW-DF2, 0.15 (34%) in r²SCAN+rVV10, 0.18 (40%) in optB88-vdW and 0.07 (16%) in RPBE. So rev-vdW-DF2 met our pass mark (20% in the layers, and 0.2 eV and 50% in the falls). No measured case was of a large ligand, or on Mo or a compound.", "For 42 random fragments and faces, a search twice as long from another seed differed by 0.010 eV a copy on average over 216 counts (4% of their mean change with coverage), and 0.24 at worst, where no atom of the slab had moved by over 0.8 Å. Where one had, it was 0.037 eV a copy on average over 69 counts (11% of their mean change with coverage), and 0.23 at worst.", "In 54 random cases with no spin in the narrower cells, VASP's r²SCAN+rVV10 gave the changes in a copy's mean energy with coverage within 0.011 eV of this program's on average (2.4% of their mean size), and 0.05 eV at worst."], "search": "At each count the learned potential PET-MAD began 64 to 112 relaxations, of ordered and random arrangements and of changes to the lowest. Another learned potential also ranked the lowest, with short anneals. DFT relaxed up to 4 of each count, and a lower one may exist.", "reaction": "2 CH4(g) → CH3C* + 2.5 H2(g)", "how_to_read": "A further copy's energy is the mean for those added since the row before. Structures have z from the clean slab's highest atom, and leave out H. Distances between copies leave out H. Only the last listed copy vibrates, with everything else still, and it needn't be a typical one.", "clean_face_in_rev-vdW-DF2": {"sides_Å": [[12.09, 0.0], [0.0, 12.09]], "repeats_of_its_smallest_cell": 4, "work_function_eV": 4.06, "highest_atoms_Å": "Al 0.95 2.08 -2.29; Al 0.95 8.12 -2.29; Al 6.99 2.08 -2.29; Al 6.99 8.12 -2.29; Al 2.08 5.10 -2.29; Al 2.08 11.14 -2.29; Al 8.12 5.10 -2.29; Al 8.12 11.14 -2.29; Al 3.97 0.94 -2.29; Al 3.97 6.99 -2.29; Al 10.01 0.95 -2.29; Al 10.01 6.99 -2.29; Al 5.10 3.97 -2.29; Al 5.10 10.01 -2.29; Al 11.14 3.97 -2.29; Al 11.14 10.01 -2.29; Cu 3.02 3.02 -0.98; Cu 3.02 9.07 -0.98; Cu 9.07 3.02 -0.98; Cu 9.07 9.07 -0.98; Cu 0.00 0.00 -0.98; Cu 0.00 6.04 -0.98; Cu 6.05 0.00 -0.98; Cu 6.04 6.05 -0.98; Al 3.95 5.12 0.00; Al 3.95 11.16 0.00; Al 9.99 5.12 0.00; Al 9.99 11.16 0.00; Al 5.12 2.09 0.00; Al 5.12 8.14 0.00; Al 11.16 2.09 0.00; Al 11.16 8.14 0.00; Al 0.93 3.95 0.00; Al 0.92 9.99 0.00; Al 6.97 3.95 0.00; Al 6.97 9.99 0.00; Al 2.10 0.93 0.00; Al 2.10 6.97 0.00; Al 8.14 0.93 0.00; Al 8.14 6.97 0.00"}, "layers": [{"copies": 1, "per_nm²": 0.7, "each_further_copy_eV": {"rev-vdW-DF2": 1.51, "r²SCAN+rVV10": 1.7, "optB88-vdW": 1.39, "RPBE": 1.96, "range": "0.57 eV, 35% of their mean size (0.31 eV without RPBE)", "signs": "agree"}, "in_rev-vdW-DF2": {"copies_by_their_bonds": {"C to 3 Al": 1}, "bonds_to_the_slab_Å": {"C–Al": "2.00 to 2.03"}, "mean_bader_charge_e": -1.98, "work_function_eV": 4.05, "largest_move_of_a_slab_atom_Å": 0.63, "the_last_copy's_wavenumbers_cm-1": "126 130 189 349 439 459 1002 1002 1019 1351 1431 1436 2892 2942 2944", "structure_Å": "C 8.60 11.63 1.31; C 8.80 11.82 2.81"}}, {"copies": 4, "per_nm²": 2.7, "each_further_copy_eV": {"rev-vdW-DF2": 1.4, "r²SCAN+rVV10": 1.59, "optB88-vdW": 1.26, "RPBE": 1.98, "range": "0.72 eV, 46% of their mean size (0.33 eV without RPBE)", "signs": "agree"}, "mean_of_all_copies_eV": {"rev-vdW-DF2": 1.43, "r²SCAN+rVV10": 1.62, "optB88-vdW": 1.3, "RPBE": 1.97}, "in_rev-vdW-DF2": {"copies_by_their_bonds": {"C to 3 Al": 4}, "bonds_to_the_slab_Å": {"C–Al": "1.99 to 2.02"}, "to_the_nearest_other_copy_Å": "3.64", "mean_bader_charge_e": -2.03, "work_function_eV": 4.06, "largest_move_of_a_slab_atom_Å": 0.79, "the_last_copy's_wavenumbers_cm-1": "131 135 166 338 458 519 994 1000 1007 1353 1434 1435 2884 2930 2940", "structure_Å": "C 0.49 8.78 1.34; C 0.12 8.79 2.83; C 2.53 5.76 1.34; C 2.90 5.76 2.83; C 2.53 11.81 1.34; C 2.90 11.81 2.83; C 0.49 2.74 1.34; C 0.12 2.74 2.83"}}, {"copies": 6, "per_nm²": 4.1, "mean_of_all_copies_eV": {"rev-vdW-DF2": 1.43, "r²SCAN+rVV10": 1.63, "optB88-vdW": 1.29, "RPBE": 1.97}, "in_rev-vdW-DF2": {"copies_by_their_bonds": {"C to 3 Al": 6}, "bonds_to_the_slab_Å": {"C–Al": "1.98 to 2.02"}, "to_the_nearest_other_copy_Å": "3.64 to 3.67", "mean_bader_charge_e": -2.03, "work_function_eV": 4.07, "largest_move_of_a_slab_atom_Å": 0.83, "the_last_copy's_wavenumbers_cm-1": "130 132 179 352 453 489 1000 1006 1017 1352 1430 1435 2888 2933 2940", "structure_Å": "C 2.51 5.78 1.33; C 2.91 5.78 2.82; C 0.47 2.77 1.34; C 0.11 2.78 2.84; C 0.51 8.82 1.34; C 0.11 8.83 2.83; C 2.53 11.85 1.34; C 2.91 11.87 2.83; C 6.61 2.70 1.33; C 6.27 2.69 2.83; C 8.61 5.77 1.32; C 8.94 5.92 2.81"}}, {"copies": 8, "per_nm²": 5.5, "mean_of_all_copies_eV": {"rev-vdW-DF2": 1.4, "r²SCAN+rVV10": 1.6, "optB88-vdW": 1.26, "RPBE": 1.97}, "in_rev-vdW-DF2": {"copies_by_their_bonds": {"C to 3 Al": 8}, "bonds_to_the_slab_Å": {"C–Al": "1.99 to 2.01"}, "to_the_nearest_other_copy_Å": "3.64", "mean_bader_charge_e": -2.04, "work_function_eV": 4.1, "largest_move_of_a_slab_atom_Å": 0.84, "the_last_copy's_wavenumbers_cm-1": "133 138 175 338 465 522 993 1000 1007 1352 1432 1434 2881 2922 2936", "structure_Å": "C 8.57 11.86 1.33; C 8.95 11.86 2.82; C 6.54 8.84 1.33; C 6.16 8.85 2.82; C 0.50 2.80 1.33; C 0.12 2.80 2.82; C 6.54 2.80 1.33; C 6.17 2.80 2.83; C 8.57 5.82 1.33; C 8.95 5.82 2.82; C 2.52 5.82 1.33; C 2.91 5.82 2.82; C 2.52 11.87 1.33; C 2.91 11.87 2.82; C 0.50 8.84 1.33; C 0.12 8.84 2.83"}}, {"copies": 9, "per_nm²": 6.2, "mean_of_all_copies_eV": {"rev-vdW-DF2": 1.57, "r²SCAN+rVV10": 1.77, "optB88-vdW": 1.44, "RPBE": 2.19}, "in_rev-vdW-DF2": {"copies_by_their_bonds": {"C to 3 Al": 8, "C to 2 Al and 1 Cu": 1}, "bonds_to_the_slab_Å": {"C–Al": "1.96 to 2.01", "C–Cu": "1.99"}, "to_the_nearest_other_copy_Å": "3.17 to 3.62", "mean_bader_charge_e": -1.99, "work_function_eV": 4.13, "largest_move_of_a_slab_atom_Å": 0.92, "the_last_copy_is_bonded": "C to 3 Al", "the_last_copy's_wavenumbers_cm-1": "132 164 213 338 469 554 991 997 1009 1353 1430 1433 2879 2924 2934", "structure_Å": "C 8.32 5.76 1.43; C 8.50 5.84 2.95; C 6.49 8.83 1.34; C 6.10 8.91 2.82; C 5.70 3.40 1.33; C 5.73 3.06 2.82; C 12.59 2.74 1.35; C 12.15 2.63 2.82; C 8.76 11.68 1.33; C 8.78 12.03 2.82; C 11.47 6.30 0.84; C 12.00 6.22 2.27; C 2.87 5.55 1.35; C 3.20 5.84 2.83; C 2.55 11.84 1.33; C 2.92 11.86 2.82; C 11.75 9.71 1.41; C 11.76 9.55 2.94"}}, {"copies": 10, "per_nm²": 6.8, "mean_of_all_copies_eV": {"rev-vdW-DF2": 1.68, "r²SCAN+rVV10": 1.87, "optB88-vdW": 1.54, "RPBE": 2.35}, "in_rev-vdW-DF2": {"copies_by_their_bonds": {"C to 3 Al": 8, "C to 3 Al and 1 Cu": 2}, "bonds_to_the_slab_Å": {"C–Al": "1.95 to 2.33", "C–Cu": "2.00 to 2.04"}, "to_the_nearest_other_copy_Å": "3.18 to 3.56", "mean_bader_charge_e": -2.02, "work_function_eV": 4.06, "largest_move_of_a_slab_atom_Å": 1.19, "the_last_copy_is_bonded": "C to 3 Al and 1 Cu", "the_last_copy's_wavenumbers_cm-1": "194 231 286 339 366 517 967 979 1006 1352 1407 1443 2848 2944 2990", "structure_Å": "C 0.55 2.85 1.30; C 0.13 2.64 2.77; C 3.66 8.92 0.77; C 3.09 8.86 2.21; C 6.94 8.77 1.49; C 6.60 8.81 2.98; C 2.57 -0.11 1.33; C 2.91 0.12 2.83; C 8.89 -0.34 1.33; C 8.95 0.03 2.82; C 5.77 3.27 1.35; C 5.96 2.97 2.84; C 8.40 5.61 1.42; C 8.54 5.70 2.95; C 11.80 9.68 1.41; C 11.70 9.54 2.94; C 2.93 5.49 1.42; C 3.25 5.59 2.92; C 11.62 6.17 0.83; C 12.06 6.22 2.32"}}, {"copies": 12, "per_nm²": 8.2, "mean_of_all_copies_eV": {"rev-vdW-DF2": 1.84, "r²SCAN+rVV10": 2.03, "optB88-vdW": 1.71, "RPBE": 2.61}, "in_rev-vdW-DF2": {"copies_by_their_bonds": {"C to 3 Al": 8, "C to 1 Al; C to 3 Al and 1 Cu": 2, "C to 3 Al and 1 Cu": 2}, "bonds_to_the_slab_Å": {"C–Al": "1.94 to 2.55", "C–Cu": "2.00 to 2.04"}, "to_the_nearest_other_copy_Å": "3.18 to 3.30", "mean_bader_charge_e": -2.02, "work_function_eV": 4.0, "largest_move_of_a_slab_atom_Å": 1.25, "the_last_copy_is_bonded": "C to 1 Al; C to 3 Al and 1 Cu", "the_last_copy's_wavenumbers_cm-1": "203 231 321 333 389 539 947 982 1004 1354 1413 1446 2871 2941 3002", "structure_Å": "C 11.82 9.46 1.41; C 11.81 9.38 2.94; C 6.95 8.92 1.42; C 6.51 8.75 2.89; C 0.91 2.88 1.42; C 0.46 2.71 2.89; C 5.78 3.42 1.40; C 5.77 3.33 2.94; C 2.35 11.86 1.47; C 2.51 12.10 2.99; C 8.40 5.82 1.47; C 8.55 6.06 2.99; C 11.62 5.99 0.87; C 12.11 6.15 2.34; C 3.71 8.93 0.79; C 3.08 8.78 2.20; C 2.99 5.58 1.38; C 3.28 5.66 2.89; C 9.04 11.62 1.38; C 9.32 11.71 2.89; C 9.76 2.88 0.79; C 9.12 2.74 2.20; C 5.58 -0.05 0.87; C 6.06 0.10 2.34"}}, {"copies": 13, "per_nm²": 8.9, "mean_of_all_copies_eV": {"rev-vdW-DF2": 2.04, "r²SCAN+rVV10": 2.22, "optB88-vdW": 1.92, "RPBE": 2.86}, "in_rev-vdW-DF2": {"copies_by_their_bonds": {"C to 3 Al": 6, "C to 3 Al and 1 Cu": 3, "C to 1 Al; C to 3 Al and 1 Cu": 2, "C to 2 Al and 1 Cu": 1, "C to 4 Al": 1}, "bonds_to_the_slab_Å": {"C–Al": "1.94 to 2.51", "C–Cu": "2.00 to 2.26"}, "to_the_nearest_other_copy_Å": "3.02 to 3.35", "mean_bader_charge_e": -1.97, "work_function_eV": 3.81, "largest_move_of_a_slab_atom_Å": 1.5, "the_last_copy_is_bonded": "C to 3 Al", "the_last_copy's_wavenumbers_cm-1": "153 239 253 326 528 601 968 993 1007 1351 1436 1439 2889 2923 2948", "structure_Å": "C 9.82 6.74 1.50; C 9.80 6.61 3.04; C 5.69 5.52 0.85; C 6.37 5.36 2.24; C 5.76 -0.57 0.88; C 5.94 0.16 2.24; C 3.61 8.45 0.83; C 3.31 8.81 2.33; C 11.95 9.48 1.34; C 11.96 9.16 2.86; C 7.96 2.66 0.76; C 8.53 2.92 2.15; C 11.84 0.73 0.76; C 11.68 0.52 2.28; C 2.75 11.76 1.16; C 2.67 11.91 2.73; C 2.35 5.55 1.42; C 2.39 5.74 2.94; C 4.43 2.78 0.83; C 4.01 3.01 2.32; C 11.54 3.85 1.41; C 11.76 3.72 2.92; C 8.88 11.39 1.39; C 8.84 11.44 2.94; C 6.85 8.53 1.55; C 6.68 8.60 3.09"}}, {"copies": 14, "per_nm²": 9.6, "mean_of_all_copies_eV": {"rev-vdW-DF2": 2.21, "r²SCAN+rVV10": 2.41, "optB88-vdW": 2.09, "RPBE": 3.08}, "in_rev-vdW-DF2": {"copies_by_their_bonds": {"C to 3 Al": 8, "C to 3 Al and 1 Cu": 5, "C to 1 Al; C to 3 Al and 1 Cu": 1}, "bonds_to_the_slab_Å": {"C–Al": "1.93 to 2.43", "C–Cu": "1.97 to 2.04"}, "to_the_nearest_other_copy_Å": "2.98 to 3.29", "mean_bader_charge_e": -1.97, "work_function_eV": 3.92, "largest_move_of_a_slab_atom_Å": 1.04, "the_last_copy_is_bonded": "C to 3 Al", "the_last_copy's_wavenumbers_cm-1": "210 258 326 338 451 560 987 995 1010 1357 1437 1439 2887 2924 2968", "structure_Å": "C 5.97 0.53 0.77; C 6.45 0.27 2.22; C 8.68 8.41 0.77; C 8.85 8.90 2.24; C 11.73 3.22 1.42; C 11.72 2.91 2.95; C 11.67 9.78 1.48; C 11.74 9.91 3.02; C 5.59 9.58 1.45; C 5.68 9.55 3.00; C 5.76 3.54 1.54; C 5.98 3.28 3.05; C 8.79 5.09 1.52; C 8.92 5.28 3.06; C 2.67 11.32 1.49; C 2.53 11.55 3.02; C 2.88 2.21 0.74; C 3.12 2.29 2.28; C 5.59 6.50 0.86; C 6.17 6.50 2.29; C 11.64 6.51 0.83; C 11.91 6.43 2.37; C 2.54 8.26 0.79; C 2.92 8.37 2.31; C 2.58 5.15 1.60; C 2.67 5.30 3.15; C 9.54 0.47 1.33; C 9.50 0.47 2.87"}}, {"copies": 16, "per_nm²": 10.9, "mean_of_all_copies_eV": {"rev-vdW-DF2": 2.48, "r²SCAN+rVV10": 2.67, "optB88-vdW": 2.37, "RPBE": 3.43}, "in_rev-vdW-DF2": {"copies_by_their_bonds": {"C to 1 Al; C to 3 Al and 1 Cu": 8, "C to 3 Al": 8}, "bonds_to_the_slab_Å": {"C–Al": "1.93 to 2.52", "C–Cu": "1.95 to 1.99"}, "to_the_nearest_other_copy_Å": "3.00 to 3.02", "mean_bader_charge_e": -1.97, "work_function_eV": 3.86, "largest_move_of_a_slab_atom_Å": 1.05, "the_last_copy_is_bonded": "C to 3 Al", "the_last_copy's_wavenumbers_cm-1": "253 284 312 361 570 614 924 993 1006 1367 1447 1450 2905 2943 2967", "structure_Å": "C 2.74 2.21 0.75; C 3.08 2.32 2.27; C -0.32 0.52 0.79; C 0.09 0.49 2.27; C 2.74 8.26 0.75; C 3.08 8.36 2.27; C 5.73 9.61 1.52; C 5.79 9.53 3.08; C 11.77 9.61 1.52; C 11.83 9.53 3.08; C 5.72 0.52 0.79; C 6.14 0.49 2.27; C 5.73 3.57 1.52; C 5.79 3.48 3.08; C 11.77 3.57 1.52; C 11.84 3.48 3.08; C -0.32 6.57 0.79; C 0.10 6.53 2.27; C 5.72 6.57 0.79; C 6.14 6.53 2.27; C 2.70 5.21 1.58; C 2.81 5.39 3.13; C 8.75 11.26 1.58; C 8.86 11.43 3.13; C 8.78 2.21 0.75; C 9.12 2.32 2.27; C 8.78 8.26 0.75; C 9.12 8.36 2.27; C 8.75 5.21 1.58; C 8.86 5.39 3.13; C 2.70 11.26 1.58; C 2.81 11.43 3.13"}}], "denser_layers": "With 17 copies PET-MAD's relaxations left no such layer: two copies came within bonding distance (32 starts). DFT didn't try that count. So the last row is where the search ended, and a real layer may saturate before or after it.", "unevenness": "In rev-vdW-DF2 these counts lie above patches of a thinner and a denser layer: 6 (0.19 eV a cell), 9 (0.22 eV a cell). Either the copies gather into islands, or the denser layer rebuilds the face, or the cell or the search missed a lower arrangement.", "whether_the_methods_agree_on_further_copies": {"margin_eV": 0.05, "on_each_member's_sign": {"agree": 2, "disagree": 0}, "on_each_pair's_order": {"agree": 0, "disagree": 0, "too_close_to_tell": 1}}, "doubts": ["Some of these results are doubtful; see the notes after them."], "notes_on_the_results": {"doubts": ["With 6, 8, 9, 10, 12, 13, 14, 16 in the cell, atoms of the slab move by up to 1.5 Å, which the listed structures don't show. So those energies include a lifting of atoms or a rebuilding of the face, which wasn't searched for itself. They can lie several eV a cell above the lowest, so no further copy's energy is listed between such a row and the next."]}, "run_times": ["a search for a fragment's layers with the learned potential PET-MAD (188 atoms): 4,203 s on 16 vCPUs (AMD EPYC).", "anneals by molecular dynamics, and relaxations with a learned potential, and not DFT, 10 runs (93 to 168 atoms): 60 to 128 s each on one shared H100.", "relaxations with a learned potential, and not DFT, 10 runs (93 to 168 atoms): 1 to 2 s each on one shared H100.", "rev-vdW-DF2 relaxation of a slab in our DFT code, 37 runs (88 to 168 atoms): 45 to 330 s each on 16 vCPUs (AMD EPYC).", "rev-vdW-DF2 single point on a slab in our DFT code, with a search for lower electronic states, 12 runs (88 to 168 atoms): 29 to 270 s each on 16 vCPUs (AMD EPYC).", "r²SCAN+rVV10 single point on a slab in our DFT code, with a search for lower electronic states, 11 runs (88 to 168 atoms): 112 to 217 s each on 16 vCPUs (AMD EPYC).", "optB88-vdW single point on a slab in our DFT code, with a search for lower electronic states, 11 runs (88 to 168 atoms): 32 to 71 s each on 16 vCPUs (AMD EPYC).", "RPBE single point on a slab in our DFT code, with a search for lower electronic states, 11 runs (88 to 168 atoms): 32 to 52 s each on 16 vCPUs (AMD EPYC).", "rev-vdW-DF2 force constants of an adsorbate by finite differences in our DFT code, 10 runs (93 to 168 atoms): 628 to 1,151 s each on 16 vCPUs (AMD EPYC)."]}